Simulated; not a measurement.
{"formula": "Y3Ag2Al9", "space_group": "Immm", "property": "optical response and colour of a metal", "method": {"name": "r²SCAN", "program": "dft", "known_error": "In our tests on 21 metals, its reflectance near 633 nm missed the measured one by 4 percentage points in the median, but by 19 to 28 in copper, TiN and AuAl₂, and in an earlier test by 38 in VN."}, "notes": ["The spectrum is that of independent particles, without local fields or spin–orbit coupling. The free electrons' damping isn't calculated, but taken as 0.1 eV. The transitions between bands are smeared by 0.1 eV, and their lifetimes, which would smooth peaks and dips, are left out.", "A reflectance is a flat surface's at normal incidence, and the colour is that of its mirror reflection in daylight. They and ε are means over polarisations. The film is free-standing and has that mean ε, and the sunlight is AM1.5G. The sphere is far smaller than the wavelength, and a value for a range is a mean over photon energy.", "The lowest plasmon is taken as the first energy at which ε₁ rises through zero with an ε₂ under 2, or under 5 if that zero is sharp. The strongest peak of energy loss can lie far higher. Over 8 eV ε₁ often grazes zero, so the plasmon can be many eV wide, and another zero could have counted. Its energy hasn't been tested against measurement."], "structure": {"cell": {"a": 4.311, "b": 10.063, "c": 12.439}, "sites": [["Y", "2a", 0, 0, 0], ["Y", "4i", 0, 0, 0.3094], ["Ag", "4h", 0, 0.2099, 0.5], ["Al", "2d", 0.5, 0, 0.5], ["Al", "8l", 0, 0.2788, 0.1335], ["Al", "8l", 0, 0.3717, 0.3386]], "relaxed_in": "r²SCAN", "starting_structure": "a calculated one from the Alexandria database"}, "values": {"unscreened_plasma_energy_of_free_electrons_eV": 3.1, "least_unscreened_plasma_energy_over_polarisations_eV": 2.53, "polarisation_of_plasmon_and_onset": "along a", "lowest_plasmon_eV": 14.39, "interband_onset_eV": null, "reflectance_percent": {"450 nm": 59, "550 nm": 60, "633 nm": 60, "650 nm": 59}, "permittivity_at_633_nm": {"ε1": 2.0, "ε2": 31}, "interband_ε2": {"0.5 eV": 60, "0.75 eV": 47, "1 eV": 33, "1.25 eV": 39, "1.5 eV": 33, "2 eV": 31, "3 eV": 20, "5 eV": 6.5}, "colour_CIELAB": {"L*": 82, "a*": 1, "b*": 0, "C*": 1}, "sunlight_absorbed_by_an_opaque_piece_percent": 39, "daylight_through_a_10_nm_film_percent": 16, "width_of_hyperbolic_range_eV": 0.0, "absorption_of_a_small_sphere_in_water_um2_per_um3": {"400 to 700 nm": 11, "700 to 1350 nm": 3.9}, "mean_interband_ε2_from_800_to_2500_nm": 41}, "ground_state": {"method": "r²SCAN", "program": "dft", "energy_above_hull_meV_per_atom": 14, "magnetic_order": "none"}, "notes_on_the_results": {"notes": ["The free electrons' plasma energy is 3.10 eV (3.6 along a, 3.1 along b and 2.5 along c). The plasmon is given for light polarised along a, where the crystal conducts best. That polarisation's ε₁ first rises through zero at 0.87 eV, but with an ε₂ of 34 that is too damped to count as a plasmon. The lowest zero that is sharp, or has little loss, is the plasmon at 14.39 eV.", "For light polarised along a, the ε₂ of the transitions between bands is already over 1 at 0.3 eV, the lowest energy that is looked at, so no onset is given. A clear window, in which it stays under 1 just above the plasmon, is looked for only where the plasmon lies under 5 eV.", "At 633 nm, depending on the polarisation, it reflects 59% along a, 57% along b and 62% along c, a contrast of 5 points.", "The absorption of a small sphere of it in water has no strong, clear peak between 0.5 and 5 eV, but rises to 71 μm² per μm³ by 5 eV. The sphere's plasmon needs ε₁ near −3.5 and a small ε₂.", "From 0.41 eV to 0.97 eV, ε₁ is negative for one polarisation and positive for another, and that is the widest of several such stretches. But to count as hyperbolic it has to be larger in size than ε₂ in both, and no such range is 0.05 eV wide. Within that stretch it comes nearest at 0.59 eV, where ε is −13 + 52i along a, 2.4 + 82i along b and 12 + 45i along c."]}, "run_times": {"this_property": ["r²SCAN single point with independent-particle optics (14 atoms, 288 k-points, 93 empty bands): 6.6 min on 16 vCPUs (AMD EPYC)."]}}